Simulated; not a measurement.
{"formula": "TaNi4Au", "space_group": "F-43m", "property": "plasma frequency and Fermi velocity", "method": {"name": "r²SCAN", "program": "The DFT code and BoltzTraP2 26.3.1", "known_error": "In our tests on 28 metals, its plasma frequencies missed the measured ones by 13% in the median and were mostly too high, most of all in the magnets Fe and FeSn, at 1.7 and 2.6 times the measured."}, "notes": ["BoltzTraP2 interpolated the bands from 256 irreducible k-points. The sums over the Fermi surface are at 300 K, without spin–orbit coupling. The plasma frequency is Drude's, unscreened. All electrons are taken to have one mean free path λ, which isn't calculated. Correlations that make electrons heavier are left out."], "structure": {"cell": {"a": 6.669}, "sites": [["Ta", "4a", 0, 0, 0], ["Ni", "16e", 0.6251, 0.6251, 0.6251], ["Au", "4c", 0.25, 0.25, 0.25]], "relaxed_in": "r²SCAN", "starting_structure": "a calculated one from the Alexandria database"}, "values": {"plasma_frequency_eV": 2.86, "rms_fermi_velocity_1e5_m_per_s": 2.46, "resistivity_times_mean_free_path_1e-16_ohm_m2": 15.9}, "ground_state": {"method": "r²SCAN", "program": "dft", "energy_above_hull_meV_per_atom": 0, "magnetic_order": "none"}, "notes_on_the_results": {"notes": ["On their own k-mesh, these sums have 0.64 states per eV and atom at the Fermi level."]}, "run_times": {"this_property": ["r²SCAN single point with band energies, 5 runs (6 atoms, 9×9×9 k-mesh): from 10 s (bands at 45 k-points) to 27 s (bands at 320 k-points) on 4 vCPUs (AMD EPYC), summing to 95 s.", "BoltzTraP2, band interpolation and Boltzmann transport, 3 runs (6 atoms, 4 bands): from 4 s (45 irreducible k-points) to 5 s (256 irreducible k-points) on 4 vCPUs (AMD EPYC), summing to 13 s.", "Together these used 7.2 vCPU-minutes."]}}